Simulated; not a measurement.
{"material": "amorphous SiO₂/largely crystalline HfO₂ with an oxide layer of 75% Dy and 25% B", "family": "dipole layers between amorphous silica and largely crystalline hafnia", "design": {"dopant": "Dy", "codopant": "B", "share": 25}, "added_cations_1e14_per_cm2": {"B": 1.81, "Dy": 5.44}, "method": "Learned potentials made this structure. NEP89 quenched the two films, and PET-MAD relaxed them, and then, with every mass set to 25 u, melted the middle of the stack at 5000 K, held it at 3200 K for 4.5 ps, cooled it to 1400 K in 9 ps and then to 100 K, and relaxed it. r²SCAN in our DFT code at 500 eV (PAW, Γ point, dipole correction) then relaxed it for up to 12 steps, towards 0.12 eV/Å. Atoms tagged 0 stayed where the potentials put them, and those tagged 2 moved as one body. The undoped stacks' and crystalline oxides' values were calculated beforehand in our DFT code, with the same PAW files. A threshold shift is the vacuum step of a blank, which is the same stack with a layer of HfO₂, less this stack's. The learned potential is poor for open 4f shells, so it melted Y in place of Dy, and only the DFT relaxation tells the two apart. There Dy is trivalent, with its 4f electrons held in the core, so their levels are left out of the gap.", "check_against_measurements": "This method missed its check: for six elements, differences between mean shifts were 0.32 V off, where 0.25 was allowed and predicting no change gives 0.44. That supports a large change's direction, and not its size. The other quantities are unchecked. No measured shift was compared for B. Measured with Dy alone, in other stacks: about −0.25 V from a 1 nm cap, of which an unknown share reached the interface (Van Elshocht et al., Journal of Vacuum Science and Technology B 27, 209, 2009).", "limits": "There is no silicon channel, gate metal or fixed charge, and the layer was put at the interface by hand. The potentials have no explicit long-range electrostatics. PET-MAD's energies favour large dipoles more than r²SCAN's do, so it probably exaggerates differences between layers. The slab's free faces can set its gap. The melt's height is fixed by an assumed volume for each oxide, which the added thickness mostly repeats.", "note": "This is one small glass. Its step scatters from glass to glass by 0.6 to 1.2 V, depending on the layer, so only the mean of many is a prediction. A state's shares are as our DFT code divides it among the atoms, and another division would give other shares.", "caution": "Some of these results are doubtful; see the notes after them.", "zero_of_the_shifts": "The blank only adds HfO₂ to HfO₂, which should shift nothing, yet its vacuum step lies 0.26 ± 0.05 V from that of the stack with no layer, for an unknown cause. So the zero of these shifts is unsure by about that much, and those from the blank were mostly more negative than the measured ones. This layer's mean shift is negative from the blank and positive from the stack with no layer, so the calculation doesn't show which way it moves a threshold.", "threshold_shift_of_all_cells_V": {"mean": -0.259, "standard_error": 0.069, "cells": 128, "mean_from_the_stack_with_no_layer": 0.006}, "r2SCAN": {"vacuum_step_hafnia_less_silica_eV": -2.123, "slab_gap_eV": 3.813, "highest_filled_state_shares": {"O": 0.96, "Si": 0.04, "Hf": 0.0, "Dy": 0.0, "B": 0.0}, "lowest_empty_state_shares": {"O": 0.39, "Si": 0.0, "Hf": 0.6, "Dy": 0.0, "B": 0.0}, "threshold_shift_V": 0.421, "largest_force_left_eV_per_angstrom": 0.106, "dopants": {"B": {"effective_coordination_number": 2.94, "oxygen_bond_angstrom": 1.365, "share_of_its_oxygens_on_Si": 0.5, "share_of_its_oxygens_on_Hf": 0.17}, "Dy": {"effective_coordination_number": 5.24, "oxygen_bond_angstrom": 2.261, "share_of_its_oxygens_on_Si": 0.42, "share_of_its_oxygens_on_Hf": 0.5}}, "Si_O_Si_bridges": 44, "oxygens_on_one_Si": 9, "O_O_bonds": 0}, "structure_from_the_learned_potentials": {"cell_angstrom": [10.5, 10.5, 29.0], "elements": "O O O O O Si Si Si Si O Si Si O O O O O O O O Si Si O O Si Si O O O O Si O O Si Si O O Si O O Si Si Si Si O Si O O O O O O Si Si O O O Si O O O O O Si O O O O O Si O O Hf O Hf Hf Hf Hf O O O O O O O O O O O Hf O O O O O O O O O O O O O O Hf Hf Hf O O O O O Hf Hf Hf O O O O O Hf Hf Hf Hf Hf Hf O Hf O Hf Hf O O O O O Hf Hf O O Hf O O O O O Dy Dy O O O B O O Dy B O Dy O O O Dy O Dy", "tags": "01101001111001001110010101100011110000111111101110000111000000000011100122111121112121122122212112121221121221212121121212212222112211112122211211111111111111111111", "positions_angstrom": [[1.5, 6.109, 8.596], [4.683, 0.271, 11.208], [2.367, 0.266, 12.618], [9.453, 1.032, 5.269], [0.988, 4.463, 11.779], [4.208, 8.184, 6.274], [9.647, 2.476, 6.064], [10.483, 3.277, 12.323], [1.337, 5.748, 12.72], [3.097, 8.825, 11.062], [8.027, 4.804, 9.431], [3.072, 6.487, 8.463], [7.533, 4.379, 7.965], [1.716, 5.127, 14.222], [8.498, 3.562, 5.651], [2.8, 2.696, 7.588], [2.383, 0.939, 10.012], [1.727, 0.89, 15.208], [5.171, 7.017, 11.945], [9.347, 2.106, 7.627], [7.524, 4.675, 6.379], [1.388, 2.475, 15.013], [7.769, 8.031, 7.708], [0.235, 9.773, 13.772], [6.704, 9.218, 7.738], [0.02, 6.726, 8.96], [7.757, 7.281, 12.137], [3.265, 4.152, 5.504], [8.193, 6.123, 5.994], [9.105, 8.671, 5.468], [3.092, 10.473, 11.181], [6.896, 5.694, 10.215], [9.044, 0.689, 9.794], [8.267, 1.911, 10.754], [9.963, 10.041, 5.78], [0.976, 9.902, 5.261], [5.645, 8.907, 6.553], [2.952, 1.328, 8.453], [6.753, 1.357, 10.185], [7.573, 2.23, 12.355], [6.624, 6.252, 11.722], [3.696, 7.329, 11.302], [1.828, 10.218, 14.049], [7.699, 3.647, 13.099], [9.455, 5.547, 9.332], [2.338, 2.895, 6.032], [0.363, 3.242, 16.029], [3.738, 6.571, 9.907], [9.881, 2.132, 11.433], [3.351, 7.867, 7.627], [0.69, 3.065, 5.899], [9.98, 10.101, 7.403], [4.397, 5.188, 6.142], [5.578, 0.345, 9.832], [6.005, 9.354, 9.238], [9.267, 4.19, 13.015], [5.934, 4.643, 5.939], [2.359, 10.478, 5.876], [3.961, 5.355, 7.71], [3.424, 9.337, 5.454], [2.252, 0.192, 7.508], [2.692, 1.472, 5.282], [4.458, 0.77, 8.716], [8.807, 7.499, 6.601], [10.143, 7.243, 7.464], [4.354, 6.725, 5.527], [10.493, 7.761, 10.188], [0.753, 2.559, 13.548], [8.216, 3.446, 10.213], [9.003, 0.622, 8.184], [7.481, 0.161, 7.754], [2.612, 6.587, 12.265], [3.972, 5.029, 23.31], [5.122, 3.278, 23.735], [8.383, 8.562, 19.592], [5.47, 3.317, 18.453], [0.26, 3.403, 18.18], [10.401, 0.094, 17.741], [10.372, 3.288, 23.739], [9.397, 10.481, 19.553], [4.061, 6.717, 19.926], [9.353, 3.376, 19.72], [2.68, 3.285, 23.686], [0.578, 6.738, 16.126], [5.443, 5.029, 21.921], [6.812, 3.358, 20.08], [6.852, 6.805, 20.067], [5.442, 8.531, 21.918], [10.369, 10.286, 23.734], [2.837, 8.376, 19.621], [7.927, 10.285, 23.684], [7.969, 8.535, 21.727], [5.443, 1.532, 21.916], [6.376, 10.37, 16.302], [2.678, 10.282, 23.681], [9.36, 6.772, 19.682], [1.471, 3.273, 20.008], [2.722, 1.537, 21.726], [1.587, 4.983, 18.084], [2.72, 8.536, 21.722], [1.338, 1.518, 18.066], [5.119, 10.281, 23.731], [5.117, 6.779, 23.734], [4.309, 1.15, 18.489], [5.502, 6.826, 18.47], [1.308, 10.287, 22.208], [5.792, 10.302, 18.234], [7.971, 5.033, 21.729], [10.368, 6.784, 23.735], [6.665, 4.896, 12.747], [7.926, 6.788, 23.684], [5.283, 7.166, 16.414], [6.561, 3.281, 22.209], [8.232, 1.671, 19.66], [1.311, 3.288, 22.21], [1.91, 10.214, 19.998], [3.962, 3.272, 19.822], [7.972, 1.537, 21.728], [7.116, 8.426, 18.03], [7.929, 3.285, 23.686], [2.922, 5.022, 19.597], [3.97, 8.53, 23.307], [9.22, 8.534, 23.312], [8.193, 5.106, 19.528], [6.557, 6.781, 22.21], [9.224, 5.034, 23.313], [2.676, 6.786, 23.677], [3.975, 1.531, 23.31], [6.86, 10.25, 20.026], [2.701, 1.593, 19.597], [6.559, 10.282, 22.209], [0.192, 8.536, 21.922], [6.839, 1.643, 18.242], [7.577, 3.481, 14.721], [2.107, 7.958, 17.809], [1.506, 6.782, 20.041], [9.224, 1.536, 23.313], [0.36, 6.76, 18.141], [0.194, 1.54, 21.923], [2.721, 5.031, 21.724], [1.306, 6.785, 22.206], [6.789, 5.086, 18.06], [4.555, 8.795, 18.651], [0.192, 5.035, 21.92], [5.721, 3.062, 16.492], [9.533, 5.053, 17.753], [7.168, 8.297, 15.766], [7.479, 1.748, 16.111], [9.262, 1.784, 17.706], [2.844, 3.229, 15.078], [3.906, 5.374, 14.956], [2.89, 4.539, 14.732], [7.86, 6.29, 15.42], [8.552, 9.13, 14.168], [9.768, 5.344, 15.173], [9.624, 9.793, 14.634], [0.065, 6.628, 13.153], [9.596, 8.234, 12.088], [2.623, 8.974, 14.645], [4.344, 5.078, 18.061], [9.907, 8.622, 18.042], [6.027, 5.039, 15.63], [9.591, 10.455, 15.85], [2.776, 7.241, 15.812]]}, "structure_after_r2SCAN": {"cell_angstrom": [10.5, 10.5, 29.0], "elements": "O O O O O Si Si Si Si O Si Si O O O O O O O O Si Si O O Si Si O O O O Si O O Si Si O O Si O O Si Si Si Si O Si O O O O O O Si Si O O O Si O O O O O Si O O O O O Si O O Hf O Hf Hf Hf Hf O O O O O O O O O O O Hf O O O O O O O O O O O O O O Hf Hf Hf O O O O O Hf Hf Hf O O O O O Hf Hf Hf Hf Hf Hf O Hf O Hf Hf O O O O O Hf Hf O O Hf O O O O O Dy Dy O O O B O O Dy B O Dy O O O Dy O Dy", "tags": "01101001111001001110010101100011110000111111101110000111000000000011100122111121112121122122212112121221121221212121121212212222112211112122211211111111111111111111", "positions_angstrom": [[1.5, 6.109, 8.596], [4.734, 0.362, 11.203], [2.411, 0.385, 12.516], [9.453, 1.032, 5.269], [1.171, 4.674, 11.544], [4.208, 8.184, 6.274], [9.647, 2.476, 6.064], [10.601, 3.495, 11.956], [1.409, 5.924, 12.559], [3.161, 8.935, 10.915], [7.986, 4.89, 9.41], [3.072, 6.487, 8.463], [7.533, 4.379, 7.965], [1.784, 5.219, 14.023], [8.498, 3.562, 5.651], [2.8, 2.696, 7.588], [2.387, 1.028, 9.993], [1.604, 0.988, 15.0], [5.22, 7.15, 11.871], [9.347, 2.106, 7.627], [7.524, 4.675, 6.379], [1.388, 2.578, 14.646], [7.769, 8.031, 7.708], [0.261, 9.811, 13.557], [6.704, 9.218, 7.738], [0.026, 6.704, 8.935], [7.774, 7.357, 12.122], [3.265, 4.152, 5.504], [8.193, 6.123, 5.994], [9.105, 8.671, 5.468], [3.146, 10.567, 11.11], [6.906, 5.919, 10.081], [9.037, 0.668, 9.806], [8.306, 2.005, 10.649], [9.963, 10.041, 5.78], [0.976, 9.902, 5.261], [5.645, 8.907, 6.553], [2.952, 1.328, 8.453], [6.78, 1.412, 10.148], [7.856, 2.216, 12.334], [6.65, 6.366, 11.618], [3.749, 7.457, 11.23], [1.83, 10.284, 13.889], [7.864, 3.769, 12.835], [9.476, 5.511, 9.337], [2.338, 2.895, 6.032], [0.419, 3.397, 15.653], [3.719, 6.569, 9.918], [9.99, 2.495, 10.912], [3.351, 7.867, 7.627], [0.69, 3.065, 5.899], [9.98, 10.101, 7.403], [4.397, 5.188, 6.142], [5.611, 0.386, 9.812], [6.027, 9.375, 9.251], [9.376, 4.4, 12.638], [5.934, 4.643, 5.939], [2.359, 10.478, 5.876], [3.961, 5.355, 7.71], [3.424, 9.337, 5.454], [2.252, 0.192, 7.508], [2.692, 1.472, 5.282], [4.458, 0.77, 8.716], [8.807, 7.499, 6.601], [10.143, 7.243, 7.464], [4.354, 6.725, 5.527], [10.508, 7.788, 10.106], [0.741, 2.636, 13.176], [7.919, 3.59, 10.321], [9.003, 0.622, 8.184], [7.481, 0.161, 7.754], [2.689, 6.841, 12.298], [4.114, 5.19, 22.862], [5.264, 3.439, 23.287], [8.505, 8.739, 19.127], [5.578, 3.451, 18.0], [0.367, 3.569, 17.786], [10.533, 0.292, 17.325], [10.514, 3.449, 23.291], [9.52, 10.662, 19.123], [4.19, 6.869, 19.489], [9.466, 3.548, 19.32], [2.822, 3.447, 23.238], [0.627, 6.916, 15.742], [5.584, 5.191, 21.473], [6.922, 3.512, 19.628], [6.969, 6.974, 19.611], [5.583, 8.692, 21.471], [10.51, 10.448, 23.286], [2.964, 8.528, 19.174], [8.068, 10.446, 23.237], [8.11, 8.696, 21.279], [5.585, 1.694, 21.468], [6.4, 10.541, 15.869], [2.819, 10.444, 23.234], [9.461, 6.944, 19.244], [1.6, 3.449, 19.583], [2.863, 1.699, 21.279], [1.701, 5.135, 17.633], [2.861, 8.698, 21.274], [1.458, 1.713, 17.668], [5.261, 10.443, 23.284], [5.259, 6.941, 23.286], [4.44, 1.33, 18.072], [5.606, 6.983, 18.024], [1.449, 10.449, 21.761], [5.902, 10.463, 17.79], [8.112, 5.195, 21.282], [10.51, 6.945, 23.287], [6.709, 4.95, 12.568], [8.067, 6.949, 23.237], [5.316, 7.298, 15.971], [6.703, 3.443, 21.761], [8.348, 1.843, 19.213], [1.452, 3.449, 21.763], [2.04, 10.371, 19.542], [4.081, 3.443, 19.381], [8.114, 1.698, 21.28], [7.242, 8.6, 17.547], [8.071, 3.446, 23.238], [3.042, 5.189, 19.143], [4.112, 8.692, 22.86], [9.362, 8.696, 22.865], [8.299, 5.274, 19.077], [6.698, 6.943, 21.762], [9.365, 5.195, 22.866], [2.818, 6.948, 23.23], [4.117, 1.692, 22.862], [6.99, 10.41, 19.584], [2.831, 1.762, 19.163], [6.7, 10.444, 21.761], [0.333, 8.698, 21.475], [6.966, 1.786, 17.785], [7.859, 3.718, 14.475], [2.29, 7.996, 17.386], [1.632, 6.934, 19.62], [9.366, 1.698, 22.866], [0.471, 6.927, 17.727], [0.335, 1.702, 21.475], [2.863, 5.193, 21.277], [1.448, 6.947, 21.758], [6.889, 5.237, 17.611], [4.686, 8.962, 18.252], [0.333, 5.197, 21.473], [5.832, 3.184, 16.044], [9.632, 5.214, 17.348], [7.114, 8.482, 15.262], [7.609, 1.855, 15.67], [9.385, 1.966, 17.305], [2.892, 3.226, 14.652], [4.038, 5.35, 14.55], [2.989, 4.553, 14.386], [7.94, 6.516, 15.096], [8.486, 9.47, 13.741], [9.786, 5.471, 14.873], [9.585, 9.988, 14.302], [0.106, 6.758, 12.961], [9.585, 8.364, 11.921], [2.691, 9.098, 14.474], [4.451, 5.23, 17.608], [10.099, 8.816, 17.662], [6.155, 5.175, 15.233], [9.525, 10.621, 15.519], [2.857, 7.225, 15.397]]}, "notes_on_the_results": {"known_limit": "Where our DFT code holds a lanthanide's 4f shell in the core, it uses pslibrary's PAW files with an added f projector. That projector was set by agreement with VASP, so a repeat in VASP isn't wholly independent. "}, "run_times": ["melt and quench of 2 cells with the learned potential PET-MAD, 64 runs (164 atoms): 3,274 to 5,510 s each on 4 vCPUs (AMD EPYC).", "r²SCAN relaxation in our DFT code, 128 runs (164 atoms): 138 to 979 s each on 16 vCPUs (AMD EPYC, Intel Xeon).", "HSE06 single point in our DFT code, 4 runs (164 atoms): 504 to 807 s each on 16 vCPUs (AMD EPYC)."]}